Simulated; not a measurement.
{"formula": "LuNbO4", "space_group": "P2/c", "property": "Seebeck coefficient against doping and temperature", "of": {"carriers": "holes"}, "method": {"name": "Boltzmann equation at a constant relaxation time, on r²SCAN's bands with spin–orbit coupling", "program": "The DFT code and BoltzTraP2 26.3.1", "known_error": "In our only tests with gaps over 1 eV in r²SCAN, on three oxides and TiCoSb, whose gaps reach 2.2 eV, it fell short of all 14 measured coefficients, typically by a third."}, "notes": ["r²SCAN puts lutetium's filled 4f level too high, which may make the holes too heavy. In our tests on 66 wide-gap oxides of Lu, their conductivity mass in r²SCAN was typically 1.5 times that on HSE06's bands, and in 20 it was over twice that.", "BoltzTraP2 interpolated the bands from 203 k-points that symmetry leaves distinct, and misses further points near the edges by about 2 meV.", "Each mass is that of one parabolic band with as many holes and the same conductivity or Seebeck coefficient.", "The values without an axis are for grains of all orientations side by side. In so low a symmetry the axes are the conductivity's principal ones, which are found anew at each doping and temperature.", "While one sign of carrier conducts, the coefficient depends on how the relaxation time changes with energy, and not on its length. The second set of values has scattering in proportion to the density of states, which in doped crystals missed measurements by more, nearly always falling short, and sometimes had the wrong sign.", "Doping only moves the Fermi level in the static crystal's bands, which is crude at 10²¹ per cm³. Phonon drag and polarons are left out, and whether the crystal can be so doped or so heated isn't calculated.", "The remaining notes are on the crystal's structure and ground state.", "In a wide-gap oxide of Ti, V, Nb, Ta, Mo or W, the gap in r²SCAN is typically 0 to 15% below the measured edge of absorption, by our tests."], "caution": "Some of these results are doubtful; see the notes after them.", "values": {"net_doping_per_cm3": [1e+18, 1e+19, 1e+20, 1e+21], "seebeck_coefficient_microvolt_per_K": {"300 K": [615, 418, 232, 110], "600 K": [754, 556, 361, 190], "900 K": [827, 629, 432, 244]}, "seebeck_coefficient_with_scattering_by_density_of_states_microvolt_per_K": {"300 K": [534, 337, 152, 19], "600 K": [647, 449, 254, 83], "900 K": [722, 524, 327, 142]}, "seebeck_coefficient_by_axis_microvolt_per_K": {"best conducting": {"300 K": [605, 408, 221, 96], "600 K": [737, 539, 344, 174], "900 K": [808, 610, 413, 226]}, "second": {"300 K": [611, 414, 226, 133], "600 K": [781, 583, 387, 207], "900 K": [847, 649, 451, 260]}, "third": {"300 K": [644, 447, 262, 108], "600 K": [756, 558, 364, 197], "900 K": [834, 636, 439, 252]}}, "conductivity_over_relaxation_time_1e18_per_ohm_m_s": {"300 K": [0.011, 0.11, 1.1, 8.2], "600 K": [0.0077, 0.077, 0.76, 6.5], "900 K": [0.0056, 0.056, 0.55, 5.1]}, "conductivity_over_relaxation_time_by_axis_1e18_per_ohm_m_s": {"best conducting": {"300 K": [0.018, 0.18, 1.6, 11], "600 K": [0.011, 0.11, 1.1, 8.7], "900 K": [0.0073, 0.073, 0.72, 6.4]}, "second": {"300 K": [0.0089, 0.089, 0.84, 7.0], "600 K": [0.0062, 0.062, 0.62, 5.8], "900 K": [0.005, 0.05, 0.5, 4.7]}, "third": {"300 K": [0.0069, 0.069, 0.69, 6.0], "600 K": [0.006, 0.06, 0.59, 5.1], "900 K": [0.0045, 0.045, 0.44, 4.1]}}, "fermi_level_below_the_valence_band_top_eV": {"300 K": [-0.12, -0.06, 0.01, 0.11], "600 K": [-0.31, -0.2, -0.07, 0.06], "900 K": [-0.55, -0.37, -0.19, 0.0]}, "conductivity_mass_in_electron_masses": {"300 K": [2.5, 2.5, 2.7, 3.5], "600 K": [3.6, 3.7, 3.7, 4.3], "900 K": [5.0, 5.0, 5.1, 5.5]}, "seebeck_mass_in_electron_masses": {"300 K": [2.6, 2.6, 2.7, 4.0], "600 K": [3.7, 3.8, 3.8, 4.4], "900 K": [4.4, 4.4, 4.4, 4.6]}, "highest_power_factor_over_relaxation_time_1e10_W_per_m_K2_s": {"300 K": 9.8, "600 K": 24, "900 K": 30}, "doping_at_that_power_factor_per_cm3": {"300 K": 1e+21, "600 K": 1e+21, "900 K": 1e+21}, "seebeck_coefficient_at_that_power_factor_microvolt_per_K": {"300 K": 110, "600 K": 190, "900 K": 244}, "gap_of_these_bands_eV": 3.81}, "structure": {"cell": {"a": 5.051, "b": 5.358, "c": 5.246, "beta": 95.29}, "sites": [["Lu", "2e", 0, 0.2409, 0.25], ["Nb", "2f", 0.5, 0.7088, 0.25], ["O", "4g", 0.2503, 0.0744, 0.5891], ["O", "4g", 0.2605, 0.4403, 0.9799]], "relaxed_in": "r²SCAN", "starting_structure": "a calculated one from the Materials Project"}, "ground_state": {"method": "r²SCAN", "program": "dft", "energy_above_hull_meV_per_atom": 0, "magnetic_order": "none"}, "notes_on_the_results": {"notes": ["The bands have a gap of 3.81 eV, against a gap of 3.84 eV without spin–orbit coupling.", "Within 0.3 eV of their top, the valence bands have maxima at Γ (one valley), at Γ (one valley, 0.11 eV lower), at the zone-boundary point k = (0.5, 0, 0) (one valley, 0.26 eV lower) and at the zone-boundary point k = (0, 0.5, 0.5) (one valley, 0.28 eV lower). Here k is in the reciprocal axes of the conventional cell. Valleys with a barrier of under 15 meV between them count as one.", "The highest power factor is sought among the dopings of 10¹⁷ to 10²¹ per cm³ that give the coefficient the carriers' own sign, and leave the Fermi level within 0.5 eV of the gap. At 300, 600 and 900 K it is still rising at one of those limits."]}, "run_times": {"this_property": ["r²SCAN+SOC single point with band energies, 3 runs (12 atoms, 72 k-points): from 7 s (bands at 12 k-points) to 19 s (bands at 144 k-points) on 16 vCPUs (AMD EPYC), summing to 43 s.", "BoltzTraP2, band interpolation and Boltzmann transport (12 atoms, 17 bands, 203 irreducible k-points): 10 s on 4 vCPUs (Intel Xeon).", "BoltzTraP2, band interpolation and search for valleys (12 atoms, 17 bands, 203 irreducible k-points): 4 s on 4 vCPUs (Intel Xeon).", "Together these used 12 vCPU-minutes."]}}